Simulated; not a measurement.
{"series": "Exchange of hydroxide, oxide or water for NH₃, to give Hf(IV) with 1 × ammonia, at a net charge of q", "what_changes": "the net charge q, by protons", "about": "These values are gathered from the members' own records, and the series may have further members that aren't given here. A pair of members is compared in the methods that have both. The methods disagree on it if two put it in opposite orders, each by more than any stated margin, and it's otherwise too close to tell if one is within that margin. Signs are counted likewise. A percentage is null where the mean size is within the margin. Agreement between methods doesn't show that they're right.", "quantities": [{"quantity": "log₁₀ K of exchange, with 12 outer waters", "methods_and_checks": ["Single points in def2-TZVPD and SMD water, with any CCSD(T) in a local approximation (DLPNO) and near its basis limit, on B3LYP-D4's structures and vibrations of the lowest forms that a learned potential proposed, at 25 °C. Any CCSD(T) has ωB97M-V's outer waters. All methods share their arrangements, which scatter by about 6 kJ/mol a solute, so small differences between members may be chance. We found too few measured constants of this sort to check it. As a rough guide, this is the check of our binding constants. Against 553 binding constants that were measured, or follow from measured constants, ωB97M-V's values with 12 outer waters were 2.5 powers of ten off on average (50% of their mean size), with a mean error of +1.8."], "members": [{"member": "q = +2", "note": "[Hf(OH)₂(H₂O)₆]²⁺ + NH₃ ⇌ [Hf(NH₃)(OH)₂(H₂O)₅]²⁺ + H₂O.", "ωB97M-V": 4.6, "PBE0-D3(BJ)": 4.0, "r²SCAN-D4": 3.5, "CCSD(T)": 4.7}, {"member": "q = 0", "note": "[Hf(OH)₄(H₂O)₂] + NH₃ ⇌ [Hf(NH₃)(OH)₄(H₂O)] + H₂O.", "ωB97M-V": 2.1, "PBE0-D3(BJ)": 2.1, "r²SCAN-D4": 1.2, "CCSD(T)": 2.1}], "agreement": {"margin": 0.5, "all methods": {"on_each_member's_sign": {"agree": 2, "disagree": 0}, "on_each_pair's_order": {"agree": 1, "disagree": 0}}, "PBE0-D3(BJ) against ωB97M-V": {"on_each_member's_sign": {"agree": 2, "disagree": 0}, "on_each_pair's_order": {"agree": 1, "disagree": 0}, "mean_difference": -0.3, "mean_absolute_difference_as_percent_of_the_mean_size": 9.0, "mean_absolute_difference_in_changes_between_members_as_percent_of_their_mean_size": 24.0}, "r²SCAN-D4 against ωB97M-V": {"on_each_member's_sign": {"agree": 2, "disagree": 0}, "on_each_pair's_order": {"agree": 1, "disagree": 0}, "mean_difference": -1.0, "mean_absolute_difference_as_percent_of_the_mean_size": 29.9, "mean_absolute_difference_in_changes_between_members_as_percent_of_their_mean_size": 8.0}, "CCSD(T) against ωB97M-V": {"on_each_member's_sign": {"agree": 2, "disagree": 0}, "on_each_pair's_order": {"agree": 1, "disagree": 0}, "mean_difference": 0.05, "mean_absolute_difference_as_percent_of_the_mean_size": 1.5, "mean_absolute_difference_in_changes_between_members_as_percent_of_their_mean_size": 4.0}}}, {"quantity": "log₁₀ K of exchange, with no outer waters", "methods_and_checks": ["Single points in def2-TZVPD and SMD water, with any CCSD(T) in a local approximation (DLPNO) and near its basis limit, on B3LYP-D4's structures and vibrations of the lowest forms that a learned potential proposed, at 25 °C. Each species' form was chosen by ωB97M-V, allowing for outer waters, and so needn't be its lowest without them, or in another method. We found too few measured constants of this sort to check it. As a rough guide, this is the check of our binding constants. Against 553 binding constants that were measured, or follow from measured constants, ωB97M-V's values with no outer waters were 9.3 powers of ten off on average (185% of their mean size), with a mean error of +9.3."], "members": [{"member": "q = +2", "note": "[Hf(OH)₂(H₂O)₆]²⁺ + NH₃ ⇌ [Hf(NH₃)(OH)₂(H₂O)₅]²⁺ + H₂O.", "ωB97M-V": 2.8, "PBE0-D3(BJ)": 3.6, "r²SCAN-D4": 2.8, "LC-ωPBE-D3(BJ)": 3.7, "CCSD(T)": 3.0}, {"member": "q = 0", "note": "[Hf(OH)₄(H₂O)₂] + NH₃ ⇌ [Hf(NH₃)(OH)₄(H₂O)] + H₂O.", "ωB97M-V": 2.9, "PBE0-D3(BJ)": 3.4, "r²SCAN-D4": 2.7, "LC-ωPBE-D3(BJ)": 3.7, "CCSD(T)": 2.9}], "agreement": {"margin": 0.5, "all methods": {"on_each_member's_sign": {"agree": 2, "disagree": 0}, "on_each_pair's_order": {"agree": 0, "disagree": 0, "too_close_to_tell": 1}}, "PBE0-D3(BJ) against ωB97M-V": {"on_each_member's_sign": {"agree": 2, "disagree": 0}, "on_each_pair's_order": {"agree": 0, "disagree": 0, "too_close_to_tell": 1}, "mean_difference": 0.65, "mean_absolute_difference_as_percent_of_the_mean_size": 22.8, "mean_absolute_difference_in_changes_between_members_as_percent_of_their_mean_size": null}, "r²SCAN-D4 against ωB97M-V": {"on_each_member's_sign": {"agree": 2, "disagree": 0}, "on_each_pair's_order": {"agree": 0, "disagree": 0, "too_close_to_tell": 1}, "mean_difference": -0.1, "mean_absolute_difference_as_percent_of_the_mean_size": 3.5, "mean_absolute_difference_in_changes_between_members_as_percent_of_their_mean_size": null}, "LC-ωPBE-D3(BJ) against ωB97M-V": {"on_each_member's_sign": {"agree": 2, "disagree": 0}, "on_each_pair's_order": {"agree": 0, "disagree": 0, "too_close_to_tell": 1}, "mean_difference": 0.85, "mean_absolute_difference_as_percent_of_the_mean_size": 29.8, "mean_absolute_difference_in_changes_between_members_as_percent_of_their_mean_size": null}, "CCSD(T) against ωB97M-V": {"on_each_member's_sign": {"agree": 2, "disagree": 0}, "on_each_pair's_order": {"agree": 0, "disagree": 0, "too_close_to_tell": 1}, "mean_difference": 0.1, "mean_absolute_difference_as_percent_of_the_mean_size": 3.5, "mean_absolute_difference_in_changes_between_members_as_percent_of_their_mean_size": null}}}, {"quantity": "the product's shortest bond from the centre to that ligand, in Å", "methods_and_checks": ["B3LYP-D4 in C-PCM water, with no outer waters. Each species' form was chosen by ωB97M-V, allowing for outer waters, and so needn't be its lowest without them, or in another method."], "members": [{"member": "q = +2", "note": "In [Hf(NH₃)(OH)₂(H₂O)₅]²⁺.", "B3LYP-D4": 2.348}, {"member": "q = 0", "note": "In [Hf(NH₃)(OH)₄(H₂O)].", "B3LYP-D4": 2.413}]}]}